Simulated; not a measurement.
{"formula": "Fe2Pd6Cu", "space_group": "Fmmm", "property": "magnetic moments under pressure", "method": {"name": "r²SCAN, from cells of slightly less and more volume with the shape and atoms relaxed, at 0 K", "program": "dft", "known_error": "In our tests of r²SCAN on three strongly magnetic metals, the net moment's fall with pressure was within 12% of the measured one in two of them, but three times too small in YFe₂, and in 29 crystals whose d ln m/d ln V was 1 or more, another meta-GGA found no magnetic order in half, and typically differed by a factor of two in the rest."}, "notes": ["The remaining notes are on the crystal's structure and ground state.", "r²SCAN can give a metal moments that are too large, or that the real one lacks, and can choose the wrong order."], "structure": {"cell": {"a": 3.986, "b": 10.681, "c": 11.931}, "sites": [["Fe", "8i", 0, 0, 0.3409], ["Pd", "8h", 0, 0.3406, 0], ["Pd", "16m", 0, 0.1536, 0.1688], ["Cu", "4a", 0, 0, 0]], "relaxed_in": "r²SCAN", "starting_structure": "a calculated one from the Alexandria database"}, "values": {"log_moment_slope_with_log_volume": 0.15, "hydrostatic_bulk_modulus_GPa": 175}, "ground_state": {"method": "r²SCAN", "program": "dft", "energy_above_hull_meV_per_atom": 0, "magnetic_order": "ferromagnetic"}, "notes_on_the_results": {"notes": ["With 2% less and more volume (steps of 0.02 in ln V), and the shape and atoms relaxed, in the same magnetic order, the pressure changes by +3.70 and −3.31 GPa, which is a bulk modulus of 175 GPa. Each 1% of volume changes a by 0.38%, b by 0.25% and c by 0.36%.", "The integral of the spin density's size, which is 1.04 μB per atom, changes by −0.30% when squeezed and by +0.29% when stretched, so d ln m/d ln V is 0.15. The net moment changes by −0.019 and +0.019 μB per formula unit."]}, "run_times": {"this_property": ["r²SCAN relaxation in a fixed cell, 8 runs (9 atoms, 648 k-points, spin-polarised): from 12 s (2 steps) to 39 s (3 steps) on 16 vCPUs, summing to 3.7 min."]}}